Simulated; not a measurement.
{"material": "monolayer GeSe on ZrTe₂", "family": "contacts to monolayer semiconductors", "design": {"channel": "GeSe", "contact": "ZrTe2", "face": null}, "system": "monolayer GeSe on ZrTe₂", "channel": "GeSe", "contact": "ZrTe₂", "contact_structure": "1T", "contact_face": "(0001)", "method": "One unstrained sheet on a slab of the contact, relaxed in r²SCAN+rVV10 by our DFT code, with 0.1 eV of Gaussian smearing, from a structure that the learned potential PET-MAD had chosen and relaxed. The free sheet's HSE06 band edges, with spin–orbit shifts from r²SCAN in VASP, are placed by the electrostatic potential at the sheet's innermost atoms. The values are the cells' weighted mean.", "check_against_measurements": {"summary": "Against published spectra of 18 monolayers on clean conductors (such as those of Bruix et al.), hole barriers were 0.20 eV off (root mean square, and 0.64 at worst), and the change from one channel to another 0.13 eV off, while three monolayer transistors' electron barriers (Xing et al. and Liu et al.) were 0.16 to 0.63 eV under the calculated ones. The change from one contact to another is much less sure: in those spectra it was 0.23 eV off, no better than predicting no change (0.20), and in devices, mostly of thicker flakes that were calculated as one sheet, it was 0.34 eV off against 0.42, a gain that rests on one laboratory's series, with only 5 of 14 large calculated changes measured at half their size or more. One more measured contact gave no result, as its relaxation didn't settle. A later comparison, with one spectrum each of MoSSe, WSSe, PtTe₂, phosphorene, arsenene and PbI₂ (such as that of Sakano et al.), was worse: their hole barriers were 0.38 eV off (0.73 for phosphorene), and a change of channel 0.41 eV, against 0.73 for predicting none. Beyond those, only the dichalcogenides of Mo and W, PtSe₂, InSe and GaSe were compared. The other properties, the metallic compounds and most of the other contacts weren't.", "properties": {"electron barrier": {"bar": "missed, with an error of 0.23 eV in a change of contact in spectra, against 0.20 for predicting no change, though it met the bar in devices and, over all the spectra, for a change of channel", "least_change_taken_as_resolved": "0.45 eV"}, "hole barrier": {"bar": "missed, with an error of 0.23 eV in a change of contact in spectra, against 0.20 for predicting no change, though it met the bar in devices and, over all the spectra, for a change of channel", "least_change_taken_as_resolved": "0.45 eV"}}, "failed": {"a barrier's change between two contacts, against spectra": "an error in a change of 0.23 eV, against a bar of 0.40 and 0.20 for predicting no change, though it beat that against devices"}}, "limits": "This is an ideal, clean and static contact to an undoped sheet, unlike a metal that is evaporated straight onto one. The free sheet's edges are moved rigidly, which leaves out the contact's screening of the gap and the mixing of their states. Barriers read from transistors can be far lower. Only pure Fe, Co and Ni have spin, and no charge density wave is looked for, though a contact's free top layer can relax into one. The sheet can shift one thin slab's work function by up to about 0.3 eV.", "definitions": "The electron barrier is the sheet's conduction edge less the Fermi level, and the hole barrier the Fermi level less its valence edge. The spacing is between the two facing planes of atoms. The work of separation parts the two without letting either relax.", "free_sheet": {"structure": "puckered", "lattice_A": [3.768, 4.628], "ionisation_energy_eV": 5.114, "electron_affinity_eV": 3.244}, "values": {"electron_barrier_eV": 1.643, "hole_barrier_eV": 0.227, "work_function_of_slab_underside_eV": 5.024, "vacuum_level_change_on_adding_sheet_eV": -0.077, "rigid_work_of_separation_J_per_m2": 0.313, "spacing_between_outer_planes_A": 3.404}, "cells": [{"contact_thickness": "2 layers", "contact_strains": [0.0192, -0.0077], "area_A2": 209.27, "weight": 0.82, "values": {"electron_barrier_eV": 1.652, "hole_barrier_eV": 0.219, "work_function_of_slab_underside_eV": 5.038, "vacuum_level_change_on_adding_sheet_eV": -0.082, "rigid_work_of_separation_J_per_m2": 0.312, "spacing_between_outer_planes_A": 3.401}, "largest_force_eV_per_A": 0.004, "structure_from_learned_potential": {"cell_A": [[7.537, 9.256, 0.0], [-15.073, 9.256, 0.0], [0.0, 0.0, 30.5]], "symbols": ["Ge", "Ge", "Se", "Se", "Ge", "Ge", "Se", "Se", "Ge", "Ge", "Se", "Se", "Ge", "Ge", "Se", "Se", "Ge", "Ge", "Se", "Se", "Ge", "Ge", "Se", "Se", "Ge", "Ge", "Se", "Se", "Ge", "Ge", "Se", "Se", "Ge", "Ge", "Se", "Se", "Ge", "Ge", "Se", "Se", "Ge", "Ge", "Se", "Se", "Ge", "Ge", "Se", "Se", "Te", "Te", "Te", "Te", "Te", "Te", "Te", "Te", "Te", "Te", "Te", "Te", "Te", "Te", "Te", "Zr", "Zr", "Zr", "Zr", "Zr", "Zr", "Zr", "Zr", "Zr", "Zr", "Zr", "Zr", "Zr", "Zr", "Zr", "Te", "Te", "Te", "Te", "Te", "Te", "Te", "Te", "Te", "Te", "Te", "Te", "Te", "Te", "Te", "Te", "Te", "Te", "Te", "Te", "Te", "Te", "Te", "Te", "Te", "Te", "Te", "Te", "Te", "Te", "Zr", "Zr", "Zr", "Zr", "Zr", "Zr", "Zr", "Zr", "Zr", "Zr", "Zr", "Zr", "Zr", "Zr", "Zr", "Te", "Te", "Te", "Te", "Te", "Te", "Te", "Te", "Te", "Te", "Te", "Te", "Te", "Te", "Te"], "positions_A": [[-5.206, 16.768, 20.673], [-3.278, 19.128, 23.316], [-5.164, 17.409, 23.128], [-3.288, 19.763, 20.874], [-1.368, 12.113, 20.714], [0.452, 14.516, 23.335], [-1.408, 12.768, 23.163], [0.479, 15.037, 20.853], [-1.404, 16.781, 20.651], [0.491, 19.104, 23.319], [-1.402, 17.395, 23.114], [0.494, 19.697, 20.866], [-1.374, 21.47, 20.792], [0.503, 23.723, 23.415], [-1.371, 21.985, 23.297], [0.461, 24.27, 20.943], [2.375, 12.182, 20.828], [4.234, 14.518, 23.425], [2.348, 12.783, 23.281], [4.265, 14.992, 20.933], [2.389, 16.746, 20.685], [4.258, 19.078, 23.363], [2.368, 17.363, 23.145], [4.28, 19.645, 20.906], [2.405, 21.398, 20.709], [4.244, 23.751, 23.321], [2.387, 22.002, 23.186], [4.227, 24.315, 20.849], [6.109, 7.469, 20.735], [8.034, 9.875, 23.356], [6.156, 8.139, 23.183], [8.023, 10.535, 20.919], [6.135, 12.265, 20.893], [8.036, 14.493, 23.5], [6.131, 12.778, 23.378], [8.036, 14.971, 21.011], [6.158, 16.717, 20.746], [8.033, 19.076, 23.416], [6.146, 17.349, 23.201], [8.062, 19.659, 20.966], [9.915, 12.271, 20.865], [11.818, 14.461, 23.5], [9.92, 12.744, 23.376], [11.788, 14.972, 21.021], [9.912, 16.708, 20.772], [11.809, 19.104, 23.414], [9.928, 17.368, 23.222], [11.818, 19.74, 20.973], [-0.003, -0.075, 17.395], [2.508, 3.034, 17.419], [-1.512, 3.641, 17.41], [-5.521, 4.259, 17.392], [5.041, 6.133, 17.396], [1.008, 6.756, 17.401], [-3.013, 7.368, 17.407], [-7.028, 7.971, 17.414], [-11.047, 8.57, 17.416], [3.509, 9.81, 17.375], [-0.505, 10.444, 17.373], [-4.515, 11.07, 17.383], [-8.536, 11.683, 17.408], [-1.988, 14.132, 17.385], [-6.001, 14.754, 17.387], [0.33, 2.208, 15.658], [2.853, 5.315, 15.657], [-1.172, 5.924, 15.655], [-5.19, 6.542, 15.65], [5.366, 8.398, 15.62], [1.342, 9.016, 15.615], [-2.676, 9.631, 15.626], [-6.697, 10.244, 15.648], [-10.72, 10.852, 15.667], [-3.686, 2.831, 15.634], [-0.156, 12.716, 15.618], [-4.167, 13.34, 15.619], [-8.192, 13.959, 15.642], [-9.205, 7.157, 15.647], [-5.684, 17.032, 15.639], [-1.832, 1.426, 13.876], [0.673, 4.498, 13.911], [-3.344, 5.126, 13.895], [-7.361, 5.753, 13.881], [3.184, 7.575, 13.874], [-0.843, 8.193, 13.88], [-4.863, 8.823, 13.891], [-8.878, 9.449, 13.901], [-12.888, 10.066, 13.898], [1.682, 11.295, 13.862], [-2.341, 11.908, 13.867], [-6.366, 12.523, 13.889], [-10.385, 13.136, 13.911], [-3.84, 15.624, 13.873], [-7.861, 16.226, 13.873], [0.0, 0.0, 10.517], [2.512, 3.085, 10.517], [-1.507, 3.702, 10.517], [-5.527, 4.319, 10.517], [5.024, 6.17, 10.517], [1.005, 6.788, 10.517], [-3.015, 7.405, 10.517], [-7.034, 8.022, 10.517], [-11.054, 8.639, 10.517], [3.517, 9.873, 10.517], [-0.502, 10.49, 10.517], [-4.522, 11.107, 10.517], [-8.542, 11.724, 10.517], [-2.01, 14.192, 10.517], [-6.029, 14.809, 10.517], [0.335, 2.262, 8.759], [2.847, 5.348, 8.759], [-1.172, 5.965, 8.759], [-5.192, 6.582, 8.759], [5.359, 8.433, 8.759], [1.34, 9.05, 8.759], [-2.68, 9.667, 8.759], [-6.699, 10.284, 8.759], [-10.719, 10.901, 8.759], [-3.685, 2.88, 8.759], [-0.168, 12.752, 8.759], [-4.187, 13.369, 8.759], [-8.206, 13.986, 8.759], [-9.211, 7.199, 8.759], [-5.694, 17.072, 8.759], [-1.842, 1.44, 7.0], [0.67, 4.525, 7.0], [-3.35, 5.142, 7.0], [-7.369, 5.759, 7.0], [3.182, 7.61, 7.0], [-0.837, 8.227, 7.0], [-4.857, 8.844, 7.0], [-8.876, 9.461, 7.0], [-12.896, 10.078, 7.0], [1.675, 11.313, 7.0], [-2.345, 11.93, 7.0], [-6.364, 12.547, 7.0], [-10.384, 13.164, 7.0], [-3.852, 15.632, 7.0], [-7.872, 16.249, 7.0]]}, "structure_after_dft": {"cell_A": [[7.537, 9.256, 0.0], [-15.073, 9.256, 0.0], [0.0, 0.0, 30.5]], "symbols": ["Ge", "Ge", "Se", "Se", "Ge", "Ge", "Se", "Se", "Ge", "Ge", "Se", "Se", "Ge", "Ge", "Se", "Se", "Ge", "Ge", "Se", "Se", "Ge", "Ge", "Se", "Se", "Ge", "Ge", "Se", "Se", "Ge", "Ge", "Se", "Se", "Ge", "Ge", "Se", "Se", "Ge", "Ge", "Se", "Se", "Ge", "Ge", "Se", "Se", "Ge", "Ge", "Se", "Se", "Te", "Te", "Te", "Te", "Te", "Te", "Te", "Te", "Te", "Te", "Te", "Te", "Te", "Te", "Te", "Zr", "Zr", "Zr", "Zr", "Zr", "Zr", "Zr", "Zr", "Zr", "Zr", "Zr", "Zr", "Zr", "Zr", "Zr", "Te", "Te", "Te", "Te", "Te", "Te", "Te", "Te", "Te", "Te", "Te", "Te", "Te", "Te", "Te", "Te", "Te", "Te", "Te", "Te", "Te", "Te", "Te", "Te", "Te", "Te", "Te", "Te", "Te", "Te", "Zr", "Zr", "Zr", "Zr", "Zr", "Zr", "Zr", "Zr", "Zr", "Zr", "Zr", "Zr", "Zr", "Zr", "Zr", "Te", "Te", "Te", "Te", "Te", "Te", "Te", "Te", "Te", "Te", "Te", "Te", "Te", "Te", "Te"], "positions_A": [[-5.221, 16.814, 20.661], [-3.263, 19.127, 23.251], [-5.153, 17.402, 23.128], [-3.288, 19.741, 20.798], [-1.353, 12.115, 20.603], [0.46, 14.53, 23.197], [-1.399, 12.781, 23.048], [0.483, 15.069, 20.717], [-1.41, 16.819, 20.589], [0.503, 19.114, 23.206], [-1.388, 17.395, 23.06], [0.494, 19.699, 20.747], [-1.386, 21.463, 20.717], [0.512, 23.703, 23.341], [-1.365, 21.97, 23.227], [0.453, 24.31, 20.885], [2.397, 12.15, 20.731], [4.236, 14.532, 23.298], [2.35, 12.803, 23.171], [4.28, 15.011, 20.8], [2.405, 16.772, 20.584], [4.26, 19.093, 23.244], [2.374, 17.372, 23.051], [4.286, 19.656, 20.783], [2.403, 21.41, 20.608], [4.253, 23.748, 23.215], [2.396, 21.997, 23.089], [4.219, 24.353, 20.755], [6.098, 7.508, 20.734], [8.038, 9.862, 23.343], [6.152, 8.133, 23.196], [8.029, 10.494, 20.898], [6.14, 12.22, 20.851], [8.038, 14.49, 23.417], [6.126, 12.788, 23.322], [8.046, 14.981, 20.925], [6.183, 16.728, 20.653], [8.021, 19.084, 23.332], [6.14, 17.359, 23.112], [8.071, 19.653, 20.876], [9.906, 12.238, 20.834], [11.826, 14.443, 23.442], [9.921, 12.738, 23.338], [11.787, 14.998, 20.972], [9.918, 16.725, 20.732], [11.798, 19.096, 23.387], [9.914, 17.368, 23.189], [11.829, 19.703, 20.939], [0.002, -0.085, 17.39], [2.521, 3.02, 17.394], [-1.516, 3.65, 17.397], [-5.538, 4.27, 17.366], [5.044, 6.103, 17.376], [1.001, 6.744, 17.37], [-3.025, 7.366, 17.352], [-7.029, 7.965, 17.353], [-11.039, 8.56, 17.375], [3.496, 9.802, 17.376], [-0.526, 10.43, 17.341], [-4.526, 11.043, 17.326], [-8.53, 11.655, 17.353], [-2.0, 14.123, 17.348], [-6.002, 14.727, 17.358], [0.335, 2.216, 15.649], [2.848, 5.311, 15.629], [-1.178, 5.925, 15.617], [-5.195, 6.54, 15.588], [5.356, 8.4, 15.619], [1.335, 9.02, 15.594], [-2.683, 9.632, 15.565], [-6.701, 10.241, 15.574], [-10.718, 10.852, 15.618], [-3.685, 2.839, 15.629], [-0.159, 12.716, 15.586], [-4.174, 13.335, 15.574], [-8.197, 13.952, 15.601], [-9.21, 7.153, 15.59], [-5.694, 17.03, 15.612], [-1.838, 1.418, 13.872], [0.672, 4.486, 13.88], [-3.343, 5.105, 13.854], [-7.369, 5.736, 13.828], [3.184, 7.576, 13.861], [-0.836, 8.185, 13.84], [-4.866, 8.81, 13.822], [-8.893, 9.436, 13.837], [-12.906, 10.057, 13.867], [1.687, 11.289, 13.842], [-2.339, 11.907, 13.819], [-6.37, 12.524, 13.833], [-10.391, 13.134, 13.868], [-3.857, 15.618, 13.832], [-7.875, 16.23, 13.854], [0.0, 0.0, 10.638], [2.512, 3.085, 10.638], [-1.507, 3.702, 10.638], [-5.527, 4.319, 10.638], [5.024, 6.17, 10.638], [1.005, 6.788, 10.638], [-3.015, 7.405, 10.638], [-7.034, 8.022, 10.638], [-11.054, 8.639, 10.638], [3.517, 9.873, 10.638], [-0.502, 10.49, 10.638], [-4.522, 11.107, 10.638], [-8.542, 11.724, 10.638], [-2.01, 14.192, 10.638], [-6.029, 14.809, 10.638], [0.335, 2.262, 8.88], [2.847, 5.348, 8.88], [-1.172, 5.965, 8.88], [-5.192, 6.582, 8.88], [5.359, 8.433, 8.88], [1.34, 9.05, 8.88], [-2.68, 9.667, 8.88], [-6.699, 10.284, 8.88], [-10.719, 10.901, 8.88], [-3.685, 2.88, 8.88], [-0.168, 12.752, 8.88], [-4.187, 13.369, 8.88], [-8.206, 13.986, 8.88], [-9.211, 7.199, 8.88], [-5.694, 17.072, 8.88], [-1.842, 1.44, 7.116], [0.67, 4.525, 7.116], [-3.35, 5.142, 7.116], [-7.369, 5.759, 7.116], [3.182, 7.61, 7.116], [-0.837, 8.227, 7.116], [-4.857, 8.844, 7.116], [-8.876, 9.461, 7.116], [-12.896, 10.078, 7.116], [1.675, 11.313, 7.116], [-2.345, 11.93, 7.116], [-6.364, 12.547, 7.116], [-10.384, 13.164, 7.116], [-3.852, 15.632, 7.116], [-7.872, 16.249, 7.116]]}}, {"contact_thickness": "2 layers", "contact_strains": [-0.0115, -0.0408], "area_A2": 209.27, "weight": 0.18, "values": {"electron_barrier_eV": 1.603, "hole_barrier_eV": 0.267, "work_function_of_slab_underside_eV": 4.963, "vacuum_level_change_on_adding_sheet_eV": -0.057, "rigid_work_of_separation_J_per_m2": 0.32, "spacing_between_outer_planes_A": 3.417}, "largest_force_eV_per_A": 0.007, "structure_from_learned_potential": {"cell_A": [[0.0, 13.884, 0.0], [-15.073, -4.628, 0.0], [0.0, 0.0, 30.819]], "symbols": ["Ge", "Ge", "Se", "Se", "Ge", "Ge", "Se", "Se", "Ge", "Ge", "Se", "Se", "Ge", "Ge", "Se", "Se", "Ge", "Ge", "Se", "Se", "Ge", "Ge", "Se", "Se", "Ge", "Ge", "Se", "Se", "Ge", "Ge", "Se", "Se", "Ge", "Ge", "Se", "Se", "Ge", "Ge", "Se", "Se", "Ge", "Ge", "Se", "Se", "Ge", "Ge", "Se", "Se", "Te", "Te", "Te", "Te", "Te", "Te", "Te", "Te", "Te", "Te", "Te", "Te", "Te", "Te", "Te", "Te", "Zr", "Zr", "Zr", "Zr", "Zr", "Zr", "Zr", "Zr", "Zr", "Zr", "Zr", "Zr", "Zr", "Zr", "Zr", "Zr", "Te", "Te", "Te", "Te", "Te", "Te", "Te", "Te", "Te", "Te", "Te", "Te", "Te", "Te", "Te", "Te", "Te", "Te", "Te", "Te", "Te", "Te", "Te", "Te", "Te", "Te", "Te", "Te", "Te", "Te", "Te", "Te", "Zr", "Zr", "Zr", "Zr", "Zr", "Zr", "Zr", "Zr", "Zr", "Zr", "Zr", "Zr", "Zr", "Zr", "Zr", "Zr", "Te", "Te", "Te", "Te", "Te", "Te", "Te", "Te", "Te", "Te", "Te", "Te", "Te", "Te", "Te", "Te"], "positions_A": [[-15.38, 7.56, 21.082], [-13.478, 9.893, 23.665], [-15.357, 8.157, 23.543], [-13.497, 10.448, 21.187], [-15.399, 12.169, 21.082], [-13.479, 14.492, 23.672], [-15.358, 12.748, 23.548], [-13.489, 15.061, 21.208], [-15.398, 16.765, 21.035], [-13.498, 19.125, 23.685], [-15.371, 17.395, 23.488], [-13.499, 19.7, 21.227], [-11.618, 7.565, 21.041], [-9.75, 9.905, 23.714], [-11.61, 8.155, 23.515], [-9.7, 10.433, 21.236], [-11.595, 12.158, 20.989], [-9.729, 14.504, 23.702], [-11.6, 12.776, 23.459], [-9.688, 15.089, 21.238], [-11.601, 16.808, 21.043], [-9.732, 19.158, 23.67], [-11.602, 17.412, 23.502], [-9.705, 19.75, 21.211], [-7.828, 7.625, 21.159], [-5.953, 9.923, 23.734], [-7.845, 8.189, 23.631], [-5.947, 10.477, 21.262], [-7.836, 12.199, 21.109], [-5.967, 14.493, 23.819], [-7.851, 12.767, 23.598], [-5.94, 15.024, 21.349], [-7.789, 16.793, 21.076], [-5.951, 19.136, 23.756], [-7.842, 17.429, 23.529], [-5.953, 19.749, 21.306], [-4.044, 7.557, 21.139], [-2.165, 9.887, 23.719], [-4.065, 8.181, 23.588], [-2.215, 10.486, 21.262], [-4.076, 12.248, 21.197], [-2.167, 14.511, 23.75], [-4.062, 12.775, 23.682], [-2.202, 15.039, 21.274], [-4.078, 16.776, 21.115], [-2.176, 19.094, 23.784], [-4.074, 17.386, 23.581], [-2.202, 19.66, 21.328], [-0.924, 10.058, 17.691], [-4.698, 8.9, 17.692], [-1.873, 6.307, 17.672], [-8.466, 7.734, 17.695], [-5.639, 5.13, 17.667], [-2.82, 2.552, 17.69], [0.002, -0.057, 17.694], [-12.232, 6.586, 17.685], [-9.415, 3.97, 17.693], [-6.603, 1.383, 17.68], [-3.763, -1.22, 17.699], [-13.181, 2.832, 17.69], [-10.37, 0.213, 17.677], [-7.536, -2.381, 17.695], [-14.125, -0.932, 17.693], [-11.307, -3.541, 17.699], [-2.503, 8.445, 15.862], [-6.264, 7.273, 15.868], [-3.449, 4.679, 15.852], [-10.034, 6.104, 15.869], [-7.225, 3.514, 15.854], [-4.398, 0.916, 15.876], [-1.56, 12.194, 15.876], [-13.811, 4.961, 15.862], [-10.986, 2.351, 15.862], [-8.174, -0.248, 15.866], [-5.331, 11.032, 15.876], [-14.747, 1.199, 15.863], [-11.936, -1.413, 15.865], [-9.11, 9.871, 15.878], [-0.623, 2.068, 15.865], [-12.878, 8.721, 15.873], [-0.304, 7.976, 14.041], [-4.073, 6.825, 14.036], [-1.246, 4.213, 14.04], [-7.844, 5.663, 14.04], [-5.018, 3.049, 14.038], [-2.199, 0.453, 14.053], [-14.442, 7.11, 14.046], [-11.612, 4.502, 14.044], [-8.792, 1.892, 14.034], [-5.964, -0.707, 14.056], [-3.137, 10.588, 14.047], [-12.556, 0.737, 14.04], [-9.733, -1.874, 14.046], [-6.908, 9.422, 14.056], [-13.502, -3.023, 14.041], [-10.673, 8.258, 14.056], [-0.942, 10.124, 10.647], [-4.71, 8.966, 10.647], [-1.884, 6.363, 10.647], [-8.479, 7.81, 10.647], [-5.652, 5.206, 10.647], [-2.826, 2.603, 10.647], [0.0, 0.0, 10.647], [-12.247, 6.653, 10.647], [-9.421, 4.049, 10.647], [-6.594, 1.446, 10.647], [-3.768, -1.157, 10.647], [-13.189, 2.892, 10.647], [-10.363, 0.289, 10.647], [-7.537, -2.314, 10.647], [-14.131, -0.868, 10.647], [-11.305, -3.471, 10.647], [-2.512, 8.484, 8.825], [-6.28, 7.328, 8.825], [-3.454, 4.724, 8.825], [-10.049, 6.17, 8.825], [-7.223, 3.567, 8.825], [-4.396, 0.964, 8.825], [-1.57, 12.245, 8.825], [-13.817, 5.014, 8.825], [-10.991, 2.41, 8.825], [-8.165, -0.193, 8.825], [-5.338, 11.088, 8.825], [-14.759, 1.253, 8.825], [-11.933, -1.35, 8.825], [-9.107, 9.931, 8.825], [-0.628, 2.121, 8.825], [-12.875, 8.774, 8.825], [-0.314, 8.002, 7.0], [-4.082, 6.845, 7.0], [-1.256, 4.242, 7.0], [-7.851, 5.688, 7.0], [-5.024, 3.085, 7.0], [-2.198, 0.482, 7.0], [-14.445, 7.135, 7.0], [-11.619, 4.532, 7.0], [-8.793, 1.928, 7.0], [-5.966, -0.675, 7.0], [-3.14, 10.606, 7.0], [-12.561, 0.771, 7.0], [-9.735, -1.832, 7.0], [-6.909, 9.449, 7.0], [-13.503, -2.989, 7.0], [-10.677, 8.292, 7.0]]}, "structure_after_dft": {"cell_A": [[0.0, 13.884, 0.0], [-15.073, -4.628, 0.0], [0.0, 0.0, 30.819]], "symbols": ["Ge", "Ge", "Se", "Se", "Ge", "Ge", "Se", "Se", "Ge", "Ge", "Se", "Se", "Ge", "Ge", "Se", "Se", "Ge", "Ge", "Se", "Se", "Ge", "Ge", "Se", "Se", "Ge", "Ge", "Se", "Se", "Ge", "Ge", "Se", "Se", "Ge", "Ge", "Se", "Se", "Ge", "Ge", "Se", "Se", "Ge", "Ge", "Se", "Se", "Ge", "Ge", "Se", "Se", "Te", "Te", "Te", "Te", "Te", "Te", "Te", "Te", "Te", "Te", "Te", "Te", "Te", "Te", "Te", "Te", "Zr", "Zr", "Zr", "Zr", "Zr", "Zr", "Zr", "Zr", "Zr", "Zr", "Zr", "Zr", "Zr", "Zr", "Zr", "Zr", "Te", "Te", "Te", "Te", "Te", "Te", "Te", "Te", "Te", "Te", "Te", "Te", "Te", "Te", "Te", "Te", "Te", "Te", "Te", "Te", "Te", "Te", "Te", "Te", "Te", "Te", "Te", "Te", "Te", "Te", "Te", "Te", "Zr", "Zr", "Zr", "Zr", "Zr", "Zr", "Zr", "Zr", "Zr", "Zr", "Zr", "Zr", "Zr", "Zr", "Zr", "Zr", "Te", "Te", "Te", "Te", "Te", "Te", "Te", "Te", "Te", "Te", "Te", "Te", "Te", "Te", "Te", "Te"], "positions_A": [[-15.393, 7.544, 20.946], [-13.487, 9.889, 23.517], [-15.36, 8.156, 23.408], [-13.501, 10.465, 21.044], [-15.417, 12.178, 20.957], [-13.482, 14.507, 23.521], [-15.352, 12.758, 23.429], [-13.48, 15.07, 21.051], [-15.404, 16.765, 20.896], [-13.494, 19.134, 23.536], [-15.364, 17.398, 23.35], [-13.495, 19.701, 21.077], [-11.605, 7.566, 20.916], [-9.75, 9.895, 23.588], [-11.618, 8.153, 23.389], [-9.694, 10.44, 21.113], [-11.586, 12.171, 20.896], [-9.736, 14.501, 23.601], [-11.607, 12.781, 23.366], [-9.684, 15.101, 21.136], [-11.583, 16.821, 20.926], [-9.733, 19.163, 23.544], [-11.603, 17.418, 23.387], [-9.692, 19.747, 21.079], [-7.806, 7.615, 21.075], [-5.953, 9.906, 23.625], [-7.851, 8.177, 23.548], [-5.956, 10.465, 21.153], [-7.834, 12.204, 21.031], [-5.966, 14.48, 23.727], [-7.858, 12.763, 23.523], [-5.944, 15.029, 21.26], [-7.78, 16.802, 20.999], [-5.946, 19.12, 23.678], [-7.849, 17.43, 23.456], [-5.952, 19.736, 21.231], [-4.052, 7.545, 21.042], [-2.158, 9.878, 23.59], [-4.063, 8.176, 23.493], [-2.232, 10.473, 21.137], [-4.094, 12.232, 21.113], [-2.167, 14.505, 23.607], [-4.059, 12.769, 23.6], [-2.213, 15.042, 21.131], [-4.097, 16.779, 21.017], [-2.168, 19.097, 23.665], [-4.065, 17.385, 23.487], [-2.203, 19.661, 21.211], [-0.919, 10.05, 17.646], [-4.705, 8.899, 17.666], [-1.872, 6.299, 17.63], [-8.49, 7.733, 17.648], [-5.645, 5.121, 17.645], [-2.816, 2.55, 17.643], [0.007, -0.062, 17.648], [-12.242, 6.574, 17.621], [-9.428, 3.968, 17.646], [-6.61, 1.374, 17.644], [-3.761, -1.221, 17.663], [-13.191, 2.83, 17.628], [-10.376, 0.204, 17.634], [-7.546, -2.389, 17.646], [-14.12, -0.933, 17.639], [-11.318, -3.549, 17.639], [-2.514, 8.45, 15.829], [-6.279, 7.282, 15.844], [-3.453, 4.688, 15.813], [-10.047, 6.112, 15.812], [-7.224, 3.523, 15.819], [-4.395, 0.925, 15.84], [-1.568, 12.201, 15.836], [-13.818, 4.965, 15.796], [-10.988, 2.356, 15.813], [-8.171, -0.24, 15.82], [-5.339, 11.044, 15.842], [-14.754, 1.208, 15.807], [-11.934, -1.404, 15.801], [-9.111, 9.877, 15.824], [-0.624, 2.078, 15.819], [-12.879, 8.725, 15.813], [-0.321, 7.973, 13.999], [-4.084, 6.827, 14.013], [-1.255, 4.21, 14.001], [-7.839, 5.662, 14.009], [-5.021, 3.049, 14.012], [-2.201, 0.452, 14.018], [-14.453, 7.108, 14.001], [-11.612, 4.495, 13.994], [-8.787, 1.894, 14.002], [-5.959, -0.709, 14.024], [-3.142, 10.584, 14.018], [-12.558, 0.739, 13.993], [-9.727, -1.873, 14.003], [-6.901, 9.416, 14.022], [-13.505, -3.023, 13.994], [-10.674, 8.256, 14.005], [-0.942, 10.124, 10.802], [-4.71, 8.966, 10.802], [-1.884, 6.363, 10.802], [-8.479, 7.81, 10.802], [-5.652, 5.206, 10.802], [-2.826, 2.603, 10.802], [0.0, 0.0, 10.802], [-12.247, 6.653, 10.802], [-9.421, 4.049, 10.802], [-6.594, 1.446, 10.802], [-3.768, -1.157, 10.802], [-13.189, 2.892, 10.802], [-10.363, 0.289, 10.802], [-7.537, -2.314, 10.802], [-14.131, -0.868, 10.802], [-11.305, -3.471, 10.802], [-2.512, 8.484, 8.987], [-6.28, 7.328, 8.987], [-3.454, 4.724, 8.987], [-10.049, 6.17, 8.987], [-7.223, 3.567, 8.987], [-4.396, 0.964, 8.987], [-1.57, 12.245, 8.987], [-13.817, 5.014, 8.987], [-10.991, 2.41, 8.987], [-8.165, -0.193, 8.987], [-5.338, 11.088, 8.987], [-14.759, 1.253, 8.987], [-11.933, -1.35, 8.987], [-9.107, 9.931, 8.987], [-0.628, 2.121, 8.987], [-12.875, 8.774, 8.987], [-0.314, 8.002, 7.163], [-4.082, 6.845, 7.163], [-1.256, 4.242, 7.163], [-7.851, 5.688, 7.163], [-5.024, 3.085, 7.163], [-2.198, 0.482, 7.163], [-14.445, 7.135, 7.163], [-11.619, 4.532, 7.163], [-8.793, 1.928, 7.163], [-5.966, -0.675, 7.163], [-3.14, 10.606, 7.163], [-12.561, 0.771, 7.163], [-9.735, -1.832, 7.163], [-6.909, 9.449, 7.163], [-13.503, -2.989, 7.163], [-10.677, 8.292, 7.163]]}}], "run_times": ["starting structure from the learned potential PET-MAD, 2 runs (138 to 144 atoms): 42 s each on 16 vCPUs (AMD EPYC).", "r²SCAN+rVV10 relaxation in our DFT code, 2 runs (138 to 144 atoms): 1,224 to 1,484 s each on 60 vCPUs (AMD EPYC).", "r²SCAN+rVV10 single point in our DFT code, 2 runs (138 to 144 atoms): 259 to 276 s each on 60 vCPUs (AMD EPYC).", "r²SCAN+rVV10 single points on the whole and its two parts in our DFT code, 2 runs (138 to 144 atoms): 344 to 387 s each on 60 vCPUs (AMD EPYC)."]}